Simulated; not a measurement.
{"formula": "Tl3La3ZrS8", "space_group": "R-3m", "property": "band gap", "method": {"name": "HSE06, without phonons or spin–orbit coupling, but for the values that name the coupling", "program": "dft", "known_error": "In our tests on 150 semiconductors to which it gave 1 to 4 eV, HSE06 missed the measured gap by 0.3 eV on average, and was up to about 1 eV too narrow in ionic ones."}, "notes": ["The change that spin–orbit coupling makes to the gap is from HSE06 made self-consistent with it.", "Coordinates of k are in the reciprocal axes of the conventional cell."], "structure": {"cell": {"a": 8.273, "c": 22.229}, "sites": [["Tl", "9d", 0.5, 0, 0.5], ["La", "9e", 0.5, 0, 0], ["Zr", "3a", 0, 0, 0], ["S", "6c", 0, 0, 0.2633], ["S", "18h", 0.1513, 0.8487, 0.0653]], "relaxed_in": "r²SCAN+rVV10", "starting_structure": "a calculated one from the Alexandria database"}, "values": {"band_gap_eV": 1.92, "gap_type": "direct", "valence_top_at": "zone-boundary point k = (0, 0, 1.5)", "conduction_bottom_at": "zone-boundary point k = (0, 0, 1.5)", "least_direct_gap_eV": 1.92, "band_gap_with_spin_orbit_eV": 1.89, "least_direct_gap_with_spin_orbit_eV": 1.89}, "ground_state": {"method": "r²SCAN+rVV10", "program": "dft", "energy_above_hull_meV_per_atom": 63, "band_gap_eV": 1.56, "band_gap_with_spin_orbit_eV": 1.54, "magnetic_order": "none"}, "run_times": {"this_property": ["HSE06 single point with band energies (15 atoms, 25 k-points, bands at 2 k-points): 26 s on 16 vCPUs (Intel Xeon).", "HSE06 single point (15 atoms, 2×2×2 k-mesh): 11 s on 16 vCPUs (Intel Xeon).", "HSE06+SOC single point (15 atoms, 2×2×2 k-mesh): 64 s on 16 vCPUs (Intel Xeon).", "Together these used 27 vCPU-minutes."]}}